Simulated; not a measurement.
{"formula": "Ca4RuO6", "space_group": "R-3c", "property": "infrared spectrum", "method": {"name": "PBEsol+U (U = 3.5 eV on Ru), from the harmonic vibrations at Γ and the Born charges", "program": "dft", "known_error": "In our tests of r²SCAN on 200 measured infrared and Raman lines of 41 crystals, half of the frequencies were within 1.6% and nine in ten within 7%, soft ones worst, but no intensity was compared with a measurement; none of those tests was in PBEsol+U."}, "notes": ["By symmetry, the optical modes are 4A1g + 10Eg, seen in Raman spectra alone; 6A2u + 11Eu, seen in infrared spectra alone; and 5A1u + 6A2g, seen in neither.", "The lines are at their harmonic, transverse frequencies. Stability away from Γ wasn't calculated. Only some are described one by one, mostly the strongest. Intensities are areas, averaged over directions and for a mole of the formula as it's written. A relative one has the largest as 100, and is null where symmetry forbids the line. Brackets give the direction of the field that is absorbed. Only the main shares of the kinetic energy are given. A line with no motion named may still stretch bonds.", "The remaining notes are on the crystal's structure and ground state.", "r²SCAN can choose the wrong magnetic order, or give one to a crystal that really has none."], "caution": "Some of these results are doubtful; see the notes after them.", "structure": {"cell": {"a": 9.36, "c": 11.048}, "sites": [["Ca", "6a", 0, 0, 0.25], ["Ca", "18e", 0.3591, 0, 0.25], ["Ru", "6b", 0, 0, 0], ["O", "36f", 0.0331, 0.1915, 0.397]], "relaxed_in": "r²SCAN", "starting_structure": "a calculated one from the Alexandria database"}, "values": {"infrared_active_lines": 17, "strongest_line_cm-1": 489, "its_intensity_km_per_mol": 1817, "total_intensity_km_per_mol": 8877, "highest_polar_longitudinal_frequency_cm-1": 646, "lines": [{"frequency_cm-1": 119, "symmetry": "Eg", "relative_intensity": null, "raman_active": true, "kinetic_energy": "Ca 70%, O 30%"}, {"frequency_cm-1": 193, "symmetry": "Eu (⊥ c)", "relative_intensity": 18, "raman_active": false, "kinetic_energy": "Ca 62%, Ru 25%"}, {"frequency_cm-1": 228, "symmetry": "Eu (⊥ c)", "relative_intensity": 93, "raman_active": false, "kinetic_energy": "Ca 71%, O 25%"}, {"frequency_cm-1": 335, "symmetry": "A2u (∥ c)", "relative_intensity": 47, "raman_active": false, "kinetic_energy": "Ca 65%, O 22%"}, {"frequency_cm-1": 395, "symmetry": "A2u (∥ c)", "relative_intensity": 76, "raman_active": false, "kinetic_energy": "O 75%, Ru 18%", "motion": "bends RuO₆ groups"}, {"frequency_cm-1": 425, "symmetry": "Eu (⊥ c)", "relative_intensity": 18, "raman_active": false, "kinetic_energy": "O 90%", "motion": "bends RuO₆ groups"}, {"frequency_cm-1": 485, "symmetry": "A2u (∥ c)", "relative_intensity": 41, "raman_active": false, "kinetic_energy": "O 71%, Ru 19%", "motion": "stretches Ru–O antisymmetrically"}, {"frequency_cm-1": 489, "symmetry": "Eu (⊥ c)", "relative_intensity": 100, "raman_active": false, "kinetic_energy": "O 77%, Ru 21%", "motion": "stretches Ru–O antisymmetrically"}, {"frequency_cm-1": 556, "symmetry": "Eu (⊥ c)", "relative_intensity": 52, "raman_active": false, "kinetic_energy": "O 81%, Ru 16%", "motion": "stretches Ru–O antisymmetrically"}, {"frequency_cm-1": 639, "symmetry": "A1g", "relative_intensity": null, "raman_active": true, "kinetic_energy": "O 100%", "motion": "stretches Ru–O symmetrically"}], "all_absorbing_lines_cm-1": [144, 151, 163, 185, 193, 228, 237, 262, 313, 328, 335, 379, 395, 425, 485, 489, 556], "their_relative_intensities": [17, 3, 2, 12, 18, 93, 0, 1, 3, 5, 47, 1, 76, 18, 41, 100, 52]}, "ground_state": {"method": "r²SCAN", "program": "dft", "energy_above_hull_meV_per_atom": 15, "magnetic_order": "antiferromagnetic"}, "notes_on_the_results": {"notes": ["Perturbation theory here doesn't take r²SCAN with spin, so the crystal was relaxed again in PBEsol+U, with a U of 3.5 eV on Ru. These results are for that crystal, and the structure that is given is the one from which it began. The new cell is 1.6% smaller, and its gap on the k-mesh is 1.09 eV.", "The second strongest line, at 228 cm⁻¹, is 93% as strong as the strongest, so a small error could make them change places.", "The Born charges, as means over directions and each element's atoms, are 2.52 for Ca, 3.68 for Ru and −2.29 for O.", "The remaining notes are on the crystal's structure and ground state.", "Without a U, the gap in r²SCAN of a compound with moments on an open d shell can be several times too narrow.", "The ground state leaves out spin–orbit coupling, which is strong on Ru, and can change or remove the moments, and with them the order and any gap."]}, "run_times": {"this_property": ["PBEsol+U single point, 4 runs (22 atoms, spin-polarised): from 5 s (3×3×3 k-mesh, light settings) to 20 s (32 k-points) on 4 vCPUs, summing to 58 s.", "PBEsol+U single point (22 atoms, 128 k-points, spin-polarised): 9 s on 16 vCPUs (AMD EPYC).", "PBEsol+U search for the lowest filling of the orbitals, 2 runs (22 atoms, 3×3×3 k-mesh, spin-polarised, light settings): 4 to 55 s each on 4 vCPUs (AMD EPYC).", "PBEsol+U relaxation (22 atoms, 32 k-points, spin-polarised, 6 steps): 18 s on 16 vCPUs (AMD EPYC).", "PBEsol+U single point with band energies, 2 runs (22 atoms, 128 k-points, spin-polarised): 16 s (bands at 55 k-points) and 30 s (bands at 31 k-points) on 16 vCPUs.", "PBEsol+U DFPT Γ-point phonons, permittivity and Born charges with their ground state (22 atoms, 108 k-points, 144-point k-mesh for the field's response in a reduced basis, spin-polarised): 17 min on 16 vCPUs (AMD EPYC).", "Together these used 5.1 vCPU-hours."]}}